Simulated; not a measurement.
{"formula": "AgAuF6", "space_group": "R-3", "property": "spin–orbit splittings at the band edges", "method": {"name": "r²SCAN with spin–orbit coupling", "program": "dft", "known_error": "In our tests on 11 semiconductors with no atom heavier than tellurium, r²SCAN's split-off energies were typically 5% under the measured ones (in Carrier and Wei, arXiv:cond-mat/0403409), while its gaps are usually too narrow, and its spin splittings have had only one test against measurement (Sakano et al., arXiv:1205.3005)."}, "notes": ["The bands, and so the gap, were made self-consistent with spin–orbit coupling, with no atom moved.", "The crystal has an inversion, which with time reversal keeps every level twofold, so no band's spins are split.", "Coordinates of k are in the reciprocal axes of the conventional cell.", "The remaining notes are on the crystal's structure and ground state.", "r²SCAN puts Cu's and Ag's filled d levels too high, so such a compound's gap is typically 1 to 2 eV too narrow, and can close."], "structure": {"cell": {"a": 5.664, "c": 14.55}, "sites": [["Ag", "3a", 0, 0, 0], ["Au", "3b", 0, 0, 0.5], ["F", "18f", 0.023, 0.4284, 0.2445]], "relaxed_in": "r²SCAN", "starting_structure": "a calculated one from the Alexandria database"}, "values": {"r²SCAN_gap_without_the_coupling_eV": 0.79, "r²SCAN_gap_with_the_coupling_eV": 0.81, "valence_top_at": "zone-boundary point k = (0.5, 0, 0.5)", "conduction_bottom_at": "near k = (0, 0.4, 0.85)", "valence_spin_splitting_meV": 0, "valence_spin_splitting_coefficient_α_eV_Å": 0, "conduction_spin_splitting_meV": 0, "conduction_spin_splitting_coefficient_α_eV_Å": 0}, "ground_state": {"method": "r²SCAN", "program": "dft", "energy_above_hull_meV_per_atom": 0, "magnetic_order": "none"}, "notes_on_the_results": {"notes": ["Without the coupling, neither edge is a threefold level that lies clear of the other bands, so no split-off energy is given."]}, "run_times": {"this_property": ["r²SCAN+SOC single point with band energies (8 atoms, 5×5×5 k-mesh, with a search for the band edges over many further k-points): 8 s on 16 vCPUs (AMD EPYC)."]}}